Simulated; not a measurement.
{"formula": "H2SO4", "space_group": "C2/c", "property": "orbital make-up of the electronic states", "method": {"name": "r²SCAN+rVV10, with Löwdin's projections of the states", "program": "our DFT code", "known_error": "In our tests on 61 crystals, our DFT code and VASP agreed within 0.05 eV on a centre and 1 point on a share nine times in ten, but another choice of orbitals often changes a share by 10 to 60% of itself, and typically moves a centre by 0.1 eV, or by 0.3 for an early metal's d and 0.7 for a metal's p."}, "notes": ["Our DFT code projects the states on free atoms' orbitals, made orthogonal by Löwdin's method, and our own script averages over energy, so counts and shares are approximate.", "A shell's centre is the mean energy of the middle 80% of its filled states, over all its element's atoms, and its marks are the means around their 10% and 90% points. Its count includes its share of the bonds, so a formally empty shell has one too.", "Energies are from the valence-band top, and states are counted down to −12 eV. A shell may have gaps between its marks, so its centre is a mean and needn't be a level. Weight in a distant band can pull a mark far out, and the centre too.", "The shares of the highest filled and the lowest empty state are means over any states that are degenerate with them. Those within 0.3 eV can differ, since a flatter band nearby can outweigh that state.", "The remaining notes are on the crystal's structure and ground state.", "In a crystal of molecules, the gap in r²SCAN+rVV10 was typically 35 to 45% narrower than by G₀W₀ in our tests."], "caution": "Some of these results are doubtful; see the notes after them.", "values": {"filled_shells": {"H 1s": {"electrons_per_atom": 0.4, "centre_eV": -8.2, "lower_mark_eV": -10.3, "upper_mark_eV": -3.8}, "S 3p": {"electrons_per_atom": 1.3, "centre_eV": -6.24, "lower_mark_eV": -8.9, "upper_mark_eV": -2.9}, "O 2p": {"electrons_per_atom": 4.8, "centre_eV": -2.77, "lower_mark_eV": -7.7, "upper_mark_eV": -0.3}}, "shares_within_0.3_eV_of_the_valence_band_top_percent": {"O 2p": 98, "the rest": 1}, "shares_within_0.3_eV_of_the_conduction_band_bottom_percent": {"H 1s": 39, "O 2p": 11, "the rest": 50}, "shares_of_the_highest_filled_state_percent": {"O 2p": 98, "S 3p": 1, "the rest": 2}, "shares_of_the_lowest_empty_state_percent": {"H 1s": 40, "O 2p": 10, "the rest": 50}}, "structure": {"cell": {"a": 8.151, "b": 4.539, "c": 8.456, "beta": 111.91}, "sites": [["H", "8f", 0.1262, 0.1499, 0.132], ["S", "4e", 0, 0.4355, 0.25], ["O", "8f", 0.0049, 0.2284, 0.1066], ["O", "8f", 0.1611, 0.401, 0.8209]], "relaxed_in": "r²SCAN+rVV10", "starting_structure": "a measured one from the Crystallography Open Database"}, "ground_state": {"method": "r²SCAN+rVV10", "program": "our DFT code", "energy_above_hull_meV_per_atom": 0, "magnetic_order": "none"}, "notes_on_the_results": {"notes": ["What a shell has below the lowest energy that is counted, as in the 2s bands of N, O and F, is left out, so its count can be short. That limit may run through a band here, so the marks and centres of H 1s may depend on it.", "The rest of the states lies in shells that aren't named, such as most elements' outer s, or in no orbital, as between the atoms. At the conduction-band bottom it is so large that the named shells are a poor description.", "The remaining notes are on the crystal's structure and ground state.", "Its volume ends 5% smaller than in the measured structure from which it began. The calculation leaves out thermal and zero-point expansion."]}, "run_times": {"this_property": ["Our DFT code, r²SCAN+rVV10 single point with density of states (14 atoms, 7×7×7 k-mesh, 15×15×15 k-mesh for the density of states): 29 s on 16 vCPUs (AMD EPYC)."]}}